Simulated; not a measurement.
{"material": "amorphous Sb₂₁Se₇₉", "family": "selector and phase-change alloys", "design": {"base": "Se", "second": "Sb", "second_percent": 21, "third": null, "third_percent": 0, "fourth": null, "fourth_percent": 0}, "nominal_atomic_percent": {"Sb": 21.0, "Se": 79.0}, "method": "One cell of this glass, which learned potentials quenched from the melt and DFT then relaxed. One cell's values scatter about the glass's. The melts were cooled under a load, which was chosen to bring six trial glasses near their measured densities. So fast a quench leaves more disorder than a real glass has, and the composition may really crystallise or unmix. VASP then calculated the cells in r²SCAN+rVV10 at one k-point, without spin. A cell counts as relaxed if no force is over 0.15 eV/Å. A learned potential proposes how the ions follow a strain or a field, and directions in which it slides are pinned. That can leave one cell's modulus a fifth too high. The moduli are Voigt's averages, an upper bound. Neighbours are counted within 0.4 Å of the sum of their covalent radii but not across four-membered rings, and their means are over the atoms. The mean bond length averages each kind of bond's median. The formation energy is from the elements' crystals and molecules, whose runs had their own cutoff and k-meshes, with no correction. The electrons' responses are plain r²SCAN's. The spectrum is of independent electrons on a finer mesh, with the empty bands raised by HSE06's shift. Tauc's line is fitted where α is 100,000 to 400,000 per cm. The index is at 1550 nm, from that spectrum alone. The index leaves out the defects' absorption, below the Tauc gap or under 0.25 eV in r²SCAN. A nearly gapless cell's index can be a fifth from the others'.", "check_against_measurements": {"summary": "Against measurements on chalcogenide films and glasses, this method's mean error, and its root-mean-square error in a change, were: density 3% low and 4% (32 cases, and 1 with no value); Young's modulus 14% low and 20% (32 cases); index 7% high and 11% (18 cases); dielectric constant κ 4% high and 24% (8 cases, and 2 with no value); Tauc gap 22% low and 29% (27 cases). Over amorphous materials of all sorts, they were 1% high and 2% for 50 bond lengths, and 1% high and 13% for 53 coordination numbers. Between like materials the Tauc gap did no better than predicting no change. There were too few cases to judge dielectric constant κ. No formation energy or thermal conductivity was compared.", "properties": {"density": {"bar": "met", "least_change_taken_as_resolved": "10%"}, "Young's modulus": {"bar": "missed, with an error in a change of 20%, against a bar of 13% and 44% for predicting no change", "least_change_taken_as_resolved": "22%"}, "refractive index": {"bar": "missed, with an error in a change of 11%, against a bar of 3.5% and 22% for predicting no change", "least_change_taken_as_resolved": "13%"}, "mean bond length": {"bar": "missed, with an error in a change of 2.7% among films, against a bar of 2% and 22% for predicting no change", "least_change_taken_as_resolved": "4%"}, "mean coordination number": {"bar": "missed, with an error in a change of 13% (15% among films), against a bar of 10% and 69% for predicting no change", "least_change_taken_as_resolved": "17%"}}, "failed": {"Tauc gap, between like materials": "an error in a change of 29%, against a bar of 9% and 24% for predicting no change"}}, "atoms_in_the_cell": {"Sb": 20, "Se": 77}, "density_g_per_cm3": 4.834, "youngs_modulus_gpa": 15.748, "mean_bond_length_angstrom": 2.528, "formation_energy_ev_per_atom": -0.041, "bulk_modulus_gpa": 14.128, "shear_modulus_gpa": 5.991, "failures": [], "structure_from_the_learned_potential": {"cubic_cell_side_angstrom": 14.243, "positions_angstrom": {"Sb": [[6.602, 13.621, 5.644], [5.126, 13.789, 9.097], [7.16, 2.848, 5.013], [12.56, 4.52, 6.287], [10.821, 11.421, 9.675], [7.669, 11.259, 8.403], [11.095, 11.179, 0.645], [11.001, 4.436, 10.579], [13.473, 10.201, 11.663], [12.944, 5.503, 1.539], [4.891, 3.166, 8.281], [14.217, 9.382, 3.14], [6.424, 14.19, 0.889], [5.304, 4.237, 2.384], [10.655, 7.913, 3.581], [5.974, 7.622, 8.313], [3.628, 5.924, 10.696], [13.863, 6.826, 8.904], [4.248, 2.324, 12.233], [3.754, 11.344, 1.024]], "Se": [[2.912, 13.249, 4.589], [11.05, 13.531, 8.125], [0.39, 2.456, 1.116], [10.771, 2.658, 6.027], [8.766, 9.507, 13.424], [7.806, 4.447, 3.072], [0.262, 1.106, 9.206], [6.126, 2.098, 10.361], [6.217, 5.686, 10.005], [10.714, 6.208, 7.147], [11.925, 12.29, 11.853], [12.953, 10.227, 8.887], [2.162, 6.476, 2.515], [4.554, 13.22, 13.646], [7.213, 6.371, 14.119], [10.975, 7.144, 1.13], [11.234, 10.453, 3.217], [11.255, 7.311, 10.113], [8.465, 13.12, 13.672], [8.795, 4.474, 12.069], [4.286, 5.287, 4.652], [0.66, 7.014, 0.762], [8.458, 0.738, 4.316], [4.393, 9.778, 10.417], [13.245, 0.565, 4.306], [3.809, 1.013, 7.293], [7.224, 10.544, 0.708], [0.331, 4.519, 12.121], [11.719, 8.28, 12.196], [13.454, 4.23, 8.72], [4.081, 4.778, 13.013], [12.515, 4.444, 13.284], [7.267, 6.506, 6.316], [8.149, 11.773, 4.528], [5.098, 1.952, 3.653], [14.142, 11.139, 5.096], [2.298, 9.945, 13.433], [9.415, 1.647, 14.168], [11.354, 13.492, 1.917], [10.572, 10.024, 6.732], [5.568, 7.366, 1.218], [0.671, 6.713, 11.352], [2.433, 8.531, 3.699], [7.571, 0.195, 7.98], [9.682, 4.017, 14.189], [13.475, 10.393, 0.167], [2.211, 6.353, 7.793], [1.096, 13.162, 9.378], [2.311, 2.351, 2.61], [5.177, 11.458, 7.589], [8.157, 9.848, 5.764], [6.258, 2.279, 14.046], [13.111, 1.34, 11.102], [7.478, 7.869, 12.315], [6.867, 8.956, 2.413], [11.637, 0.851, 0.24], [2.2, 9.685, 9.466], [8.019, 8.806, 9.322], [4.112, 8.787, 12.557], [4.767, 12.339, 3.558], [10.947, 1.642, 10.339], [11.1, 12.171, 6.141], [9.455, 4.667, 8.411], [1.333, 3.435, 4.393], [13.066, 7.339, 4.42], [6.704, 12.027, 10.836], [0.537, 13.218, 13.963], [2.912, 13.309, 10.793], [1.594, 12.679, 1.749], [5.545, 7.232, 4.896], [11.682, 2.258, 3.885], [2.4, 8.649, 7.375], [0.459, 1.692, 5.76], [2.096, 11.394, 5.813], [8.302, 13.665, 11.409], [1.347, 1.224, 13.641], [2.759, 3.632, 9.707]]}}, "structure_relaxed_by_dft": {"cubic_cell_side_angstrom": 14.302, "positions_angstrom": {"Sb": [[6.595, 13.709, 5.433], [5.252, 13.979, 8.917], [7.242, 2.917, 5.054], [12.61, 4.477, 6.345], [10.812, 11.476, 9.778], [7.725, 11.347, 8.311], [11.175, 11.135, 0.705], [11.096, 4.571, 10.655], [13.579, 10.275, 11.701], [12.899, 5.471, 1.623], [4.863, 3.314, 8.31], [14.167, 9.298, 3.107], [6.268, 14.111, 0.829], [5.322, 4.333, 2.474], [10.584, 7.881, 3.619], [5.976, 7.697, 8.366], [3.66, 5.976, 10.819], [14.017, 6.827, 8.938], [4.266, 2.291, 12.206], [3.607, 11.251, 1.078]], "Se": [[2.987, 13.133, 4.652], [11.093, 13.599, 8.247], [0.46, 2.572, 1.014], [10.832, 2.586, 6.076], [8.838, 9.516, 13.505], [7.843, 4.56, 3.134], [0.335, 1.151, 9.166], [6.167, 2.129, 10.282], [6.223, 5.747, 10.071], [10.761, 6.191, 7.13], [11.981, 12.319, 11.939], [12.886, 10.187, 8.99], [2.147, 6.49, 2.449], [4.456, 13.04, 13.638], [7.254, 6.348, 14.186], [10.89, 7.057, 1.171], [11.22, 10.418, 3.27], [11.316, 7.349, 10.241], [8.354, 13.062, 13.738], [8.868, 4.443, 12.129], [4.306, 5.479, 4.673], [0.542, 6.972, 0.77], [8.443, 0.831, 4.148], [4.375, 9.881, 10.517], [13.388, 0.611, 4.329], [3.861, 1.13, 7.232], [7.297, 10.548, 0.724], [0.322, 4.599, 12.268], [11.809, 8.332, 12.301], [13.476, 4.26, 8.853], [4.11, 4.714, 13.077], [12.52, 4.441, 13.366], [7.309, 6.627, 6.387], [8.324, 11.94, 4.511], [5.046, 2.099, 3.831], [14.105, 11.142, 4.978], [2.276, 9.569, 13.569], [9.462, 1.532, 14.203], [11.437, 13.481, 1.948], [10.639, 10.15, 6.779], [5.65, 7.393, 1.246], [0.644, 6.763, 11.432], [2.377, 8.59, 3.588], [7.578, 0.278, 7.767], [9.665, 3.911, 14.252], [13.567, 10.427, 0.192], [2.191, 6.321, 7.811], [1.288, 13.295, 9.275], [2.324, 2.542, 2.591], [5.203, 11.635, 7.565], [8.157, 9.987, 5.723], [6.198, 2.146, 14.085], [13.425, 1.404, 11.191], [7.534, 7.892, 12.409], [6.997, 8.953, 2.448], [11.702, 0.741, 0.235], [2.219, 9.667, 9.487], [7.974, 8.974, 9.395], [4.236, 8.742, 12.599], [4.728, 11.976, 3.608], [11.212, 1.756, 10.698], [11.206, 12.288, 6.241], [9.545, 4.686, 8.469], [1.283, 3.599, 4.37], [12.993, 7.197, 4.398], [6.709, 12.368, 10.727], [0.556, 13.306, 14.077], [3.141, 13.472, 10.615], [1.541, 12.694, 1.818], [5.609, 7.404, 4.952], [11.732, 2.228, 3.925], [2.387, 8.627, 7.383], [0.545, 1.794, 5.746], [1.91, 11.513, 5.951], [8.324, 13.891, 11.55], [1.517, 1.183, 13.776], [2.774, 3.658, 9.82]]}}, "run_times": ["melt and quench on a learned NEP in LAMMPS, and an anneal on PET-MAD-S 1.6, 6 runs (97 to 104 atoms): 848 to 948 s each on 4 vCPUs (AMD EPYC).", "r²SCAN+rVV10 relaxation in VASP, 6 runs (97 to 104 atoms): 499 to 1,748 s each on 16 vCPUs (AMD EPYC, Intel Xeon).", "r²SCAN response to a field in VASP, with no result, 2 runs: 152 to 166 s each on 16 vCPUs (AMD EPYC).", "r²SCAN+rVV10 elastic constants in VASP, 6 runs (97 to 104 atoms): 696 to 1,160 s each on 16 vCPUs (AMD EPYC, Intel Xeon).", "HSE06 levels in VASP, 4 runs (97 to 104 atoms): 162 to 494 s each on 16 vCPUs (AMD EPYC, Intel Xeon).", "r²SCAN optical spectrum in VASP, 4 runs (97 to 104 atoms): 434 to 645 s each on 16 vCPUs (AMD EPYC, Intel Xeon).", "r²SCAN response to a field in VASP, 2 runs (97 to 103 atoms): 1,731 to 2,239 s each on 16 vCPUs (Intel Xeon).", "r²SCAN+rVV10 force constants in VASP, 2 runs (97 to 103 atoms): 519 to 760 s each on 16 vCPUs (AMD EPYC)."]}